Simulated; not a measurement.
{"film": "amorphous Ga–Zn oxide (Ga:Zn = 1:2)", "defect": "an oxygen vacancy", "method": "Plane-wave PAW DFT in VASP 6.6.1, with the potentials In_d, Ga_d_GW, Zn, O and H, at 450 eV, in a periodic amorphous cell of about 72 metal atoms, made self-consistent at the one k-point (¼, ¼, ¼). Each run begins with a rough one in PBEsol, which in a charged cell gives a BRMIX warning, as it starts from neutral atoms. Every run is a single point at a structure that r²SCAN relaxed in our DFT code, in a cell that a learned potential had quenched. A defect's structure is a minimum from a search about one site. It needn't be the lowest there, nor its charge the stable one. The cell has one defect for about 100 O, and a uniform background cancels any charge. Its O are matched to the perfect film's by the least movement, which also names any vacant site, and a distance from the defect is from the nearest of that site and its H. r²SCAN and LAK are meta-GGAs, and HSE06 is a screened hybrid. A quadrupole coupling, as NMR sees it, is C_Q = eQV_zz/h, where V_zz is the largest principal value in size of the electric field gradient at the nucleus, with the atoms at rest and no spin. η is that tensor's asymmetry, from 0 to 1, and near 1 the sign of C_Q means little. Q is 2.85783 for ²H, −25.58 for ¹⁷O, 772 for ¹¹⁵In, 107 for ⁷¹Ga and 122 for ⁶⁷Zn, in mb (Pyykkö, Mol. Phys. 116, 1328, 2018), the last good to 8%. The cores are frozen, so their polarisation is left out. The atoms described are any H, any hydroxyl's O, the nearest metal to any H on metal and, where electrons are trapped, the nearby metal or pair of metals whose spheres gain most s electrons in r²SCAN. Beside an H, those must also match the metals that hold the electrons in our DFT code. If that leaves no O or no metal, the most changed one is added, which is that within 4 Å whose 1s level the defect moves most, up or down. In, Ga and Zn count as bonded to O within 2.65, 2.35 and 2.5 Å, and to H within 2.45, 2.2 and 2.25, and H to O within 1.3.", "film's_making": "The film is modelled by 7 cubic, periodic and stoichiometric cells of 156 atoms, with no surface and no hydrogen of their own. A learned potential cooled each from a melt, at 30 K/ps from 1,900 to 700 K, at no pressure. Most compositions were cooled more slowly, but those like this one then tend to crystallise. 1 more of this film's cells was dropped for beginning to crystallise. r²SCAN relaxed the cells to zero pressure, though a cube keeps a shear stress of about 1 GPa, and aged them: it put a vacancy (neutral, and +2) or a proton at each O, or a hydride beside each metal atom, relaxed, undid that and relaxed again, and kept any form that was over 0.04 eV lower with no O–O or metal–metal bond. A wider search can still find lower ones. A sputtered or ALD film isn't made so, and its structure may differ.", "known_errors": "Against PySCF's r²SCAN with all electrons in 11 small molecules, the gradients at In, Ga and Zn were on average 10 to 12% too small with the usual potentials, and 2 to 4% with semicore ones, which free the next s and p shells. With either they were about 4% too small at O, and 3% too large at H. In four cells of amorphous InGaZnO₄, semicore potentials raised In's by 10%, Ga's by 9% and Zn's by 4%. No value here is corrected for that. In five defects' cells with the usual potentials, a cutoff of 600 eV or four k-points moved an element's in r²SCAN by under 1% on average. No larger cell was tried, and no second code has repeated a film.", "lab_check": "Against seven measured couplings of Zn, Ga and O in crystalline oxides and hydroxides, r²SCAN's median miss was 20%, which misses our bar of 15%, LAK's 20% and HSE06's 18%. r²SCAN's were 20 to 26% too small at three Ga, 43% at the one Zn, and up to 17% too large at three O. With semicore potentials, which we tried afterwards, its median miss was 18%. We found none at In or H, or in a film.", "series": "Quadrupole couplings: oxygen vacancies in amorphous Ga–Zn oxide (Ga:Zn = 1:2)", "cell": {"name": "cell 7, site 122", "atoms_with_no_defect": "Ga24 Zn48 O84", "side_Å": 12.62, "film's_density_g/cm³": 5.14}, "charge": "0", "metals_about_the_vacant_site_in_the_perfect_film": "Ga2Zn2", "atoms_within_4_Å_of_the_defect_or_described_below,_by_their_numbers_in_this_cell,_xyz_in_Å": "the vacant site: 0.00 0.00 0.00; Ga 18: -0.08 0.74 -1.34; Zn 60: 1.46 -0.37 0.31; Ga 11: -0.44 1.02 1.55; O 77: 0.64 -0.58 2.11; O 109: -1.95 0.72 -1.58; O 79: 1.60 -2.13 -0.72; Zn 24: -0.15 -2.88 -0.24; O 150: 0.87 0.00 -2.84; O 147: 0.64 2.38 -1.77; O 94: -2.21 0.95 1.96; O 98: -0.81 2.90 0.82; O 128: 2.81 0.85 1.08; O 82: -2.01 -2.50 -0.45; Ga 13: 1.84 -1.50 -2.52; Zn 43: -2.88 -0.94 -1.82; O 103: 0.44 1.99 2.95; Zn 66: 2.04 0.76 2.93; Zn 59: -0.66 3.57 -1.05; Zn 47: 2.93 2.45 -0.13; Zn 33: 1.10 -2.33 2.83; O 142: 0.16 -3.52 1.55", "about_this_form": ["The perfect film here is a lower form of the cell, to which the search for this defect led."], "nuclei": [{"nucleus": "¹⁷O of atom 77", "is": "the most changed O within 4 Å", "neighbours_(and_how_many_O_each_metal_has)": "Zn at 1.95 Å (4 O), Zn at 1.98 Å (3 O), Ga at 2.00 Å (4 O), Zn at 2.10 Å (4 O)", "from_the_defect_Å": 2.28, "in_the_perfect_film": "Zn at 1.93 Å (4 O), Zn at 2.02 Å (4 O), Zn at 2.04 Å (4 O), Ga at 2.11 Å (5 O)", "moved_from_there_Å": 0.35, "in_the_perfect_film_in_r²SCAN": {"C_Q_MHz": -2.21, "η": 0.08}, "C_Q_MHz": {"r²SCAN": -3.98, "LAK": -3.78, "HSE06": -4.04}, "η": {"r²SCAN": 0.21, "LAK": 0.2, "HSE06": 0.21}}, {"nucleus": "⁷¹Ga of atom 18", "is": "a metal with a share of the trapped electrons", "neighbours": "O at 1.84, 1.88 and 1.92 Å; nearest metal Zn at 2.53 Å", "from_the_defect_Å": 1.54, "in_the_perfect_film": "O at 1.81, 1.83, 1.86 and 1.88 Å; nearest metal Zn at 2.85 Å", "moved_from_there_Å": 0.43, "s_electrons_gained_in_r²SCAN": 0.07, "in_the_perfect_film_in_r²SCAN": {"C_Q_MHz": -17.0, "η": 0.47}, "C_Q_MHz": {"r²SCAN": 14.2, "LAK": 14.9, "HSE06": 14.9}, "η": {"r²SCAN": 0.88, "LAK": 0.87, "HSE06": 0.93}}], "other_atoms_within_4_Å": {"columns": "the atom (and its neighbours), its distance from the defect in Å, C_Q in MHz in the perfect film in r²SCAN, the same here in r²SCAN, LAK and HSE06, and η here in r²SCAN", "rows": ["Zn 60 (3 O, was 4 O) 1.54 -26.3 -11.4 -11.3 -11.7 0.74", "Ga 11 (4 O, was 5 O) 1.90 21.8 -14.0 -13.8 -14.8 0.52", "O 109 (Ga2Zn) 2.61 5.78 5.83 5.43 6.05 0.53", "O 79 (GaZn3) 2.76 1.95 -1.37 -1.25 -1.48 0.94", "Zn 24 (4 O) 2.90 32.4 33.2 33.7 33.6 0.43", "O 150 (Ga2Zn) 2.97 4.62 4.59 4.30 4.70 0.19", "O 147 (GaZn2) 3.04 3.93 3.26 3.00 3.47 0.65", "O 94 (GaZn2) 3.10 4.62 4.63 4.36 4.80 0.60", "O 98 (Ga2Zn2) 3.12 -2.12 -2.10 -2.02 -2.22 0.73", "O 128 (Zn4) 3.13 -2.45 -2.60 -2.53 -2.59 0.88", "O 82 (GaZn3) 3.24 3.37 2.79 2.62 2.92 0.33", "Ga 13 (4 O) 3.46 11.7 13.5 13.5 14.0 0.68", "Zn 43 (4 O) 3.53 37.5 35.8 36.4 36.3 0.25", "O 103 (Ga2Zn) 3.59 4.15 -3.75 -3.62 -3.85 0.78", "Zn 66 (4 O) 3.65 -16.5 -24.5 -24.7 -25.6 0.82", "Zn 59 (4 O) 3.78 30.2 32.2 32.8 32.4 0.24", "Zn 47 (4 O) 3.82 15.4 14.6 15.0 14.9 0.50", "Zn 33 (4 O) 3.83 16.3 16.6 17.0 17.2 0.71", "O 142 (Zn4) 3.85 -1.71 1.30 1.23 1.37 0.92"]}, "run_times": ["r²SCAN ground state, with core levels and field gradients, in VASP, 2 runs (155 to 156 atoms): 371 to 396 s each on 16 vCPUs (AMD EPYC).", "LAK ground state, with core levels and field gradients, in VASP (155 atoms): 422 s on 16 vCPUs (Intel Xeon).", "HSE06 ground state, with core levels and field gradients, in VASP (155 atoms): 2,428 s on 16 vCPUs (AMD EPYC)."]}